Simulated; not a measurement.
{"formula": "RbNpO2(CO3)", "space_group": "Pmn2_1", "property": "magnetic ordering temperature, exchange couplings and magnons", "method": {"name": "r²SCAN+U (U = 1 eV on Np) fit to collinear orders' energies, with a classical Monte Carlo", "program": "The DFT code and UppASD 6.0.2", "known_error": "Our tests had too few crystals with such spins to give its error."}, "notes": ["These values belong to the calculated collinear order, which may well not be the real one, and another order would have others.", "The couplings are from the energies of collinear orders, with the relaxed crystal held. 13 runs were made, in cells of up to 32 atoms. The k-meshes have 18 to 40 points.", "The Curie–Weiss temperature is much rougher than an ordering temperature, and can have the wrong sign where couplings compete.", "With the same couplings, quantum spins S would have mean-field and Curie–Weiss temperatures (S + 1)/S times as large as these classical ones.", "With a U the couplings and magnons may still be too strong. Classical spins order too low, which can hide that in the temperature.", "The remaining notes are on the crystal's structure and ground state.", "The ground state's moments on neptunium are the spins alone, without the orbital moments that spin–orbit coupling brings. The real moments on neptunium, and their order, may be quite different, or they may vanish.", "r²SCAN+U can choose the wrong magnetic order, or give one to a crystal that really has none."], "caution": "Some of these results are doubtful; see the notes after them.", "structure": {"cell": {"a": 4.937, "b": 4.413, "c": 13.061}, "sites": [["Rb", "2a", 0, 0.1143, 0], ["Np", "2a", 0, 0.6292, 0.275], ["C", "2a", 0, 0.7485, 0.7769], ["O", "2a", 0, 0.4568, 0.7882], ["O", "2a", 0, 0.6124, 0.135], ["O", "2a", 0, 0.6476, 0.4149], ["O", "4b", 0.2305, 0.8793, 0.7724]], "relaxed_in": "r²SCAN+U (U = 1 eV on Np)", "starting_structure": "a guess, made by putting other elements into another crystal's structure, and relaxing or resizing it with learned potentials"}, "values": {"curie_temperature_K": null}, "ground_state": {"method": "r²SCAN+U", "program": "dft", "energy_above_hull_meV_per_atom": 0, "magnetic_order": "ferromagnetic", "kind_of_order_is_decided_in_this_method": false}, "notes_on_the_results": {"notes": ["Because of the f moments of Np, none of the figures below is given as a value.", "They are fitted to E = −Σ J e·e over pairs of unit vectors, so a positive J favours parallel spins. There are 5 couplings, out to 7.7 Å, which take in those of longer bonds. The fit misses the energies by 0.00 meV per spin, where those energies span 0.17 meV per spin. The spins are Np 2.0 μB, by the orders' net moments. Spin–orbit coupling is left out, and the functional describes the f moments of Np badly, so what follows may be far from the truth.", "The chief couplings in meV, each with the first atom's number of such neighbours: Np–Np +0.02 (2 at 4.41 Å), +0.06 (2 at 4.94 Å), −0.01 (4 at 6.62 Å), −0.01 (4 at 7.07 Å), 0.00 (4 at 7.71 Å).", "All of one atom's couplings add up to: Np +0.10 meV.", "Cooled in UppASD, the model ends in another collinear order, 0.03 meV per spin below this order. That gain is 34.5% of the cooled state's energy. In that state the Np–Np pairs at 7.07 Å that are parallel in this order have a mean cosine of −1.00, and the Np–Np pairs at 7.71 Å that are parallel in this order have a mean cosine of −1.00.", "In a classical Monte Carlo (UppASD) the cooled state orders at 0.30 K, against 0.58 K in mean field. That state isn't the collinear order that was calculated. The Curie–Weiss temperature is +0.38 K for these classical spins.", "The remaining notes are on the crystal's structure and ground state.", "The magnetic order is undecided, since the lowest states are too close to rank with confidence."]}, "run_times": {"this_property": ["r²SCAN+U single point, 5 runs (spin-polarised): from 79 s (16 atoms, 40 k-points) to 5.0 min (32 atoms, 18 k-points) on 4 vCPUs (Intel Xeon), summing to 15 min.", "r²SCAN+U single point, 8 runs (32 atoms, spin-polarised): from 26 s to 77 s (both of those: 20 k-points) on 16 vCPUs, summing to 6.9 min.", "UppASD, classical Heisenberg Monte Carlo temperature scan with the model's ground state (2 spins and 16 couplings per cell, supercells of some thousands of spins): 28 s on 16 vCPUs (AMD EPYC).", "Together these used 2.9 vCPU-hours."]}}